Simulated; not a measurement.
{"formula": "Ba3Pd7Ag2", "space_group": "R-3m", "property": "relaxed structure and formation energy", "method": {"name": "r²SCAN", "program": "dft", "known_error": "On alloys and other crystals with few anions or none in our tests, it missed measured formation enthalpies by 0.05 eV per atom and volumes by 1.5% on average. Its competing phases and elements may have used any of our builds. Put on one zero, their energies agreed within 0.13 meV per atom in nine of ten, but about one magnetic run in fifty ended in another state."}, "notes": ["A learned potential took the relaxation's first steps, and DFT finished it. No distortion of lower symmetry was looked for, except any that an order of spins or orbitals brings, so the crystal may be unstable against one.", "The hull is built from a list of measured and predicted phases of these elements, in the same method. Most of those were relaxed by a learned potential and then loosely by DFT, which in a few left the potential's cell as it was.", "In our tests the cohesive energies of 22 transition metals missed by 0.4 eV per atom on average, and a compound carries its elements' errors in proportion.", "The states at the Fermi level are averaged over about 0.1 eV.", "A label such as Ba1 counts that element's sites, in the structure's order.", "The formation energy is relative to bcc Ba, fcc Pd (ferromagnetic in r²SCAN, unlike the real metal; the moments lower that metal by about 10 meV per Pd atom) and fcc Ag.", "Our list of phases has no other structure of this formula, so none was compared."], "values": {"formation_energy_eV_per_atom": -0.526, "energy_above_hull_meV_per_atom": 0, "cohesive_energy_eV_per_atom": 3.91, "band_gap_eV": 0.0, "states_at_fermi_level_per_eV_per_atom": 0.2, "unenhanced_sommerfeld_coefficient_mJ_per_K2_per_mol_of_atoms": 0.48, "density_g_per_cm3": 9.07, "volume_Å3_per_atom": 20.94, "magnetic_order": "none", "dimensions_of_bonding": 3, "is_polar": false, "nearest_neighbours_Å": {"Pd–Ag": 2.77, "Pd–Pd": 2.8, "Ba–Pd": 3.21, "Ba–Ag": 3.27}, "neighbours": {"Ba1": "6 Ag at 3.27 Å, 12 Pd at 3.61 Å and 2 Ba at 3.76 Å", "Ba2": "12 Pd (6 at 3.21, 3 at 3.36 and 3 at 3.44 Å) and 4 Ba (3 at 3.61 and 1 at 3.76 Å)", "Pd1": "6 Pd at 2.80 Å and 6 Ba at 3.36 Å [icosahedron]", "Pd2": "2 Ag at 2.77 and 2.79 Å, 5 Pd (1 at 2.80 and 4 at 2.83 Å) and 5 Ba (2 at 3.21, 1 at 3.44 and 2 at 3.61 Å) [icosahedron]", "Ag": "6 Pd (3 at 2.77 and 3 at 2.79 Å), 3 Ba at 3.27 Å and 3 Ag at 3.27 Å"}, "lowest_mixture_of_other_formulas": [{"formula": "BaPd2", "space_group": "Fd-3m", "share_of_atoms": 0.5, "formation_energy_eV_per_atom": -0.648, "structure_is_from": "the Materials Project"}, {"formula": "BaPd3Ag2", "space_group": "P6/mmm", "share_of_atoms": 0.5, "formation_energy_eV_per_atom": -0.372, "structure_is_from": "Alexandria"}], "energy_above_that_mixture_meV_per_atom": -16}, "structure": {"cell": {"a": 5.668, "c": 27.095}, "sites": [["Ba", "3a", 0, 0, 0], ["Ba", "6c", 0, 0, 0.1387], ["Pd", "3b", 0, 0, 0.5], ["Pd", "18h", 0.1667, 0.8333, 0.4162], ["Ag", "6c", 0, 0, 0.333]], "relaxed_in": "r²SCAN", "before_relaxation": {"source": "a calculated one from the Alexandria database", "space_group": "R-3m", "cell": {"a": 5.731, "c": 27.498}, "sites": [["Ba", "3a", 0, 0, 0], ["Ba", "6c", 0, 0, 0.1392], ["Pd", "3b", 0, 0, 0.5], ["Pd", "18h", 0.1665, 0.8335, 0.4162], ["Ag", "6c", 0, 0, 0.333]]}}, "notes_on_the_results": {"notes": ["The relaxed crystal is itself among the listed phases, one from Alexandria.", "No lower state came from starting with parallel spins.", "Its electrons could fill whole bands, but these overlap the next by at least 0.89 eV."]}, "run_times": {"relaxation_and_ground_state": ["The learned potential PET-MAD, first guess at the structure, which DFT may not use (12 atoms): 9 s on 4 vCPUs (Intel Xeon).", "r²SCAN single point, 5 runs (12 atoms): from 10 s (32 k-points, spin-polarised) to 25 s (392 k-points) on 4 vCPUs (AMD EPYC), summing to 97 s.", "r²SCAN relaxation (12 atoms, 196 k-points, 5 steps): 9 s on 16 vCPUs (AMD EPYC).", "r²SCAN single point with band energies (12 atoms, 196 k-points, bands at 98 k-points): 14 s on 16 vCPUs (AMD EPYC).", "Together these used 13 vCPU-minutes."]}}